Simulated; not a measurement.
{"material": "amorphous SiO₂/largely crystalline HfO₂ with an oxide layer of 50% Be and 50% P", "family": "dipole layers between amorphous silica and largely crystalline hafnia", "design": {"dopant": "Be", "codopant": "P", "share": 50}, "added_cations_1e14_per_cm2": {"Be": 3.63, "P": 3.63}, "method": "Learned potentials made this structure. NEP89 quenched the two films, and PET-MAD relaxed them, and then, with every mass set to 25 u, melted the middle of the stack at 5000 K, held it at 3200 K for 4.5 ps, cooled it to 1400 K in 9 ps and then to 100 K, and relaxed it. r²SCAN at 500 eV (PAW, Γ point, dipole correction) then relaxed it for up to 12 steps, towards 0.12 eV/Å. Atoms tagged 0 stayed where the potentials put them, and those tagged 2 moved as one body. The undoped stacks' and crystalline oxides' values were calculated beforehand in the DFT code, with the same PAW files. A threshold shift is the vacuum step of a blank, which is the same stack with a layer of HfO₂, less this stack's. In trials with P alone, no chain of bonds joined the silica to the hafnia in 3 of 16 cells. The shift of such a cell is that of two separate faces with the oxide between them, and not of a bonded gate stack.", "check_against_measurements": "This method missed its check: for six elements, differences between mean shifts were 0.32 V off, where 0.25 was allowed and predicting no change gives 0.44. That supports a large change's direction, and not its size. The other quantities are unchecked. No measured shift was compared for Be. No measured shift was compared for P.", "limits": "There is no silicon channel, gate metal or fixed charge, and the layer was put at the interface by hand. The potentials have no explicit long-range electrostatics. PET-MAD's energies favour large dipoles more than r²SCAN's do, so it probably exaggerates differences between layers. The slab's free faces can set its gap. The melt's height is fixed by an assumed volume for each oxide, which the added thickness mostly repeats.", "note": "This is one small glass. Its step scatters from glass to glass by 0.6 to 1.2 V, depending on the layer, so only the mean of many is a prediction. A state's shares are as the DFT code divides it among the atoms, and another division would give other shares.", "zero_of_the_shifts": "The blank only adds HfO₂ to HfO₂, which should shift nothing, yet its vacuum step lies 0.26 ± 0.05 V from that of the stack with no layer, for an unknown cause. So the zero of these shifts is unsure by about that much, and those from the blank were mostly more negative than the measured ones. This layer's mean shift is negative from the blank and positive from the stack with no layer, so the calculation doesn't show which way it moves a threshold.", "threshold_shift_of_all_cells_V": {"mean": -0.254, "standard_error": 0.106, "cells": 126, "mean_from_the_stack_with_no_layer": 0.026}, "r2SCAN": {"vacuum_step_hafnia_less_silica_eV": -0.844, "slab_gap_eV": 4.364, "highest_filled_state_shares": {"O": 0.96, "Si": 0.0, "Hf": 0.04, "P": 0.0, "Be": 0.0}, "lowest_empty_state_shares": {"O": 0.4, "Si": 0.0, "Hf": 0.6, "P": 0.0, "Be": 0.0}, "threshold_shift_V": -0.715, "largest_force_left_eV_per_angstrom": 0.078, "dopants": {"Be": {"effective_coordination_number": 3.21, "oxygen_bond_angstrom": 1.577, "share_of_its_oxygens_on_Si": 0.09, "share_of_its_oxygens_on_Hf": 0.64}, "P": {"effective_coordination_number": 3.94, "oxygen_bond_angstrom": 1.537, "share_of_its_oxygens_on_Si": 0.13, "share_of_its_oxygens_on_Hf": 0.53}}, "Si_O_Si_bridges": 46, "oxygens_on_one_Si": 4, "O_O_bonds": 0}, "structure_from_the_learned_potentials": {"cell_angstrom": [10.5, 10.5, 29.0], "elements": "O O Si O O O O Si Si O O Si O O O Si O O Si Si Si O O Si O O O Si O O Si Si O O O O O Si Si O O O Si Si O O Si O O Si O O O O O O O O O Si O Si Si O O O O Si Si O O Si O Hf O Hf O Hf Hf O O Hf Hf O O O O Hf O O O O O O O Hf O Hf O Hf O Hf O O Hf O O Hf O O O Hf O Hf O O O O O Hf O O O Hf O O O O Hf Hf O Hf Hf Hf O O O Hf O O O O O Hf O O P O O O O O O P O O O Be Be O Be O O P Be P", "tags": "0111010001010011100100100000110011000100101011101110101000011010111101111122111211212222112221121111121221112222222211111211121212211212222112221111111111111111111111", "positions_angstrom": [[2.293, 9.936, 7.152], [7.61, 0.647, 10.186], [5.17, 7.727, 11.962], [2.647, 5.665, 10.494], [10.026, 10.475, 7.357], [9.032, 6.737, 12.021], [7.614, 9.796, 6.048], [3.198, 8.731, 6.557], [0.568, 2.601, 8.625], [4.03, 1.323, 12.501], [9.346, 1.275, 5.26], [3.898, 0.006, 11.58], [1.461, 1.271, 8.632], [9.196, 4.045, 5.391], [5.581, 3.422, 12.167], [6.66, 6.618, 9.64], [6.559, 7.509, 12.777], [6.15, 9.936, 8.204], [1.002, 10.329, 8.051], [6.9, 4.185, 11.704], [3.392, 6.002, 7.434], [3.493, 7.612, 7.71], [7.388, 4.988, 13.011], [0.441, 7.893, 5.757], [5.853, 1.203, 6.242], [0.282, 7.858, 7.399], [1.754, 5.787, 7.5], [6.083, 5.442, 6.699], [8.072, 7.464, 9.731], [4.841, 0.279, 10.275], [0.398, 6.431, 8.209], [9.341, 2.633, 6.181], [6.736, 5.242, 10.496], [3.495, 3.195, 10.696], [2.081, 8.043, 5.485], [0.166, 2.857, 7.083], [4.703, 9.292, 6.076], [2.903, 4.309, 9.69], [6.062, 10.117, 6.587], [10.09, 9.16, 5.176], [3.315, 3.678, 13.413], [6.029, 2.026, 8.703], [2.51, 6.423, 11.907], [9.2, 10.286, 5.952], [1.158, 9.303, 9.281], [1.428, 3.794, 9.244], [1.236, 9.141, 10.865], [9.614, 5.577, 7.613], [9.694, 1.312, 11.819], [4.069, 2.907, 12.198], [9.7, 2.317, 9.46], [6.267, 6.156, 8.142], [4.037, 6.66, 12.418], [4.55, 5.86, 6.232], [2.284, 10.314, 11.343], [10.116, 6.56, 5.245], [7.469, 5.895, 5.926], [5.995, 3.833, 6.703], [8.076, 2.392, 7.16], [6.157, 0.557, 9.393], [4.567, 9.199, 12.266], [9.087, 5.544, 6.037], [8.68, 1.815, 10.586], [3.85, 4.76, 8.403], [10.108, 8.903, 11.138], [1.896, 7.857, 11.561], [5.521, 7.537, 10.369], [9.431, 7.482, 10.648], [6.465, 2.39, 7.185], [7.921, 3.066, 11.199], [0.08, 6.664, 9.777], [7.817, 6.531, 13.069], [9.994, 4.325, 20.182], [8.307, 3.381, 19.378], [4.701, 0.529, 21.815], [8.193, 1.791, 23.394], [1.082, 1.972, 13.476], [0.946, 5.605, 19.683], [1.274, 8.966, 16.437], [6.439, 2.942, 23.822], [4.951, 8.064, 17.235], [4.015, 6.515, 16.516], [9.939, 4.376, 22.291], [9.404, 1.684, 19.201], [4.7, 5.779, 21.809], [9.946, 0.5, 23.768], [1.19, 0.534, 21.81], [4.695, 7.038, 23.391], [10.023, 6.909, 19.28], [6.846, 1.756, 19.489], [9.949, 8.192, 23.821], [8.196, 8.507, 22.007], [4.698, 8.506, 22.002], [4.342, 2.851, 19.139], [4.538, 0.076, 18.088], [4.694, 1.791, 23.394], [1.428, 4.818, 17.904], [4.724, 8.5, 19.136], [2.565, 4.367, 15.68], [4.732, 5.319, 19.679], [8.427, 6.788, 14.538], [1.191, 1.791, 23.392], [0.142, 0.144, 15.974], [1.19, 3.258, 22.001], [1.192, 7.042, 23.387], [1.792, 1.886, 18.654], [3.476, 7.031, 19.389], [1.17, 4.083, 14.089], [6.45, 0.5, 23.765], [4.693, 3.253, 21.999], [2.942, 5.749, 23.753], [9.946, 9.628, 22.294], [8.189, 5.784, 21.81], [2.942, 4.372, 22.288], [8.19, 3.257, 22.003], [1.184, 5.782, 21.807], [4.707, 5.689, 14.942], [2.041, 7.01, 16.317], [6.552, 4.404, 20.129], [8.22, 0.169, 19.671], [3.12, 10.022, 20.164], [2.943, 8.189, 23.819], [2.837, 4.616, 20.192], [4.972, 1.147, 19.812], [6.187, 9.822, 20.167], [6.444, 5.749, 23.767], [8.082, 9.108, 18.448], [6.443, 8.19, 23.824], [1.243, 0.278, 19.626], [6.449, 9.624, 22.296], [8.201, 0.533, 21.812], [2.907, 3.276, 17.802], [8.117, 7.257, 18.872], [6.442, 4.376, 22.293], [7.969, 6.865, 16.932], [9.941, 2.943, 23.821], [2.943, 0.5, 23.761], [8.195, 7.039, 23.395], [2.942, 2.94, 23.819], [0.106, 4.93, 15.617], [9.996, 9.853, 20.256], [1.195, 8.508, 21.997], [9.94, 5.75, 23.763], [2.946, 9.624, 22.294], [5.553, 0.189, 15.835], [4.317, 4.974, 17.725], [8.491, 7.724, 15.769], [9.777, 3.49, 13.251], [9.955, 8.073, 15.991], [8.176, 0.8, 16.369], [9.249, 1.152, 14.177], [7.589, 8.907, 15.489], [3.101, 9.963, 16.068], [9.531, 1.148, 15.781], [3.756, 1.856, 16.495], [1.276, 9.344, 18.254], [1.575, 5.629, 12.956], [9.654, 4.021, 16.525], [1.368, 5.451, 16.432], [10.025, 2.535, 16.108], [7.045, 10.265, 15.955], [6.136, 7.024, 19.493], [8.651, 4.176, 17.674], [10.096, 2.005, 13.145], [3.809, 4.531, 14.639], [4.23, 0.397, 16.557]]}, "structure_after_r2SCAN": {"cell_angstrom": [10.5, 10.5, 29.0], "elements": "O O Si O O O O Si Si O O Si O O O Si O O Si Si Si O O Si O O O Si O O Si Si O O O O O Si Si O O O Si Si O O Si O O Si O O O O O O O O O Si O Si Si O O O O Si Si O O Si O Hf O Hf O Hf Hf O O Hf Hf O O O O Hf O O O O O O O Hf O Hf O Hf O Hf O O Hf O O Hf O O O Hf O Hf O O O O O Hf O O O Hf O O O O Hf Hf O Hf Hf Hf O O O Hf O O O O O Hf O O P O O O O O O P O O O Be Be O Be O O P Be P", "tags": "0111010001010011100100100000110011000100101011101110101000011010111101111122111211212222112221121111121221112222222211111211121212211212222112221111111111111111111111", "positions_angstrom": [[2.293, 9.936, 7.152], [7.606, 0.696, 10.237], [5.238, 7.721, 11.987], [2.701, 5.568, 10.574], [10.026, 10.475, 7.357], [9.019, 6.568, 11.901], [7.614, 9.796, 6.048], [3.198, 8.731, 6.557], [0.568, 2.601, 8.625], [4.024, 1.288, 12.505], [9.346, 1.275, 5.26], [3.919, -0.032, 11.588], [1.461, 1.271, 8.632], [9.196, 4.045, 5.391], [5.676, 3.237, 11.993], [6.67, 6.626, 9.636], [6.645, 7.502, 12.781], [6.15, 9.936, 8.204], [1.002, 10.329, 8.051], [6.924, 4.168, 11.662], [3.392, 6.002, 7.434], [3.493, 7.612, 7.71], [7.322, 4.95, 13.011], [0.441, 7.893, 5.757], [5.853, 1.203, 6.242], [0.282, 7.858, 7.399], [1.754, 5.787, 7.5], [6.083, 5.442, 6.699], [8.094, 7.46, 9.686], [4.863, 0.258, 10.286], [0.398, 6.431, 8.209], [9.341, 2.633, 6.181], [6.696, 5.253, 10.491], [3.517, 3.09, 10.611], [2.081, 8.043, 5.485], [0.166, 2.857, 7.083], [4.703, 9.292, 6.076], [2.918, 4.263, 9.685], [6.062, 10.117, 6.587], [10.09, 9.16, 5.176], [3.445, 3.738, 13.268], [6.029, 2.026, 8.703], [2.578, 6.393, 11.946], [9.2, 10.286, 5.952], [1.126, 9.306, 9.286], [1.425, 3.802, 9.236], [1.261, 9.089, 10.863], [9.614, 5.577, 7.613], [9.664, 1.34, 11.932], [4.127, 2.847, 12.108], [9.74, 2.24, 9.481], [6.267, 6.156, 8.142], [4.109, 6.648, 12.449], [4.55, 5.86, 6.232], [2.308, 10.257, 11.345], [10.116, 6.56, 5.245], [7.469, 5.895, 5.926], [5.995, 3.833, 6.703], [8.076, 2.392, 7.16], [6.172, 0.563, 9.405], [4.615, 9.185, 12.292], [9.087, 5.544, 6.037], [8.718, 1.834, 10.642], [3.85, 4.76, 8.403], [10.142, 8.817, 11.177], [1.971, 7.806, 11.5], [5.556, 7.563, 10.381], [9.444, 7.43, 10.622], [6.465, 2.39, 7.185], [8.073, 3.19, 11.146], [0.117, 6.638, 9.771], [7.869, 6.459, 13.035], [10.63, 3.794, 20.322], [8.894, 2.904, 19.581], [5.324, -0.002, 21.948], [8.816, 1.26, 23.527], [1.223, 2.053, 13.348], [1.524, 5.153, 19.815], [1.683, 8.684, 16.46], [7.062, 2.411, 23.956], [5.326, 7.621, 17.336], [4.344, 6.087, 16.662], [10.562, 3.846, 22.424], [9.861, 1.197, 19.139], [5.323, 5.248, 21.942], [10.568, -0.031, 23.901], [1.812, 0.003, 21.943], [5.318, 6.507, 23.524], [10.59, 6.397, 19.378], [7.435, 1.256, 19.775], [10.571, 7.661, 23.954], [8.819, 7.976, 22.14], [5.32, 7.975, 22.135], [5.048, 2.412, 19.321], [5.058, -0.327, 18.202], [5.316, 1.26, 23.527], [1.994, 4.418, 18.004], [5.298, 7.994, 19.25], [2.804, 4.33, 15.556], [5.37, 4.817, 19.77], [8.706, 6.698, 14.385], [1.813, 1.261, 23.526], [0.562, -0.017, 16.111], [1.812, 2.727, 22.134], [1.815, 6.511, 23.52], [2.384, 1.425, 19.059], [4.066, 6.523, 19.594], [1.316, 4.083, 14.145], [7.072, -0.03, 23.898], [5.315, 2.722, 22.132], [3.565, 5.218, 23.886], [10.568, 9.098, 22.427], [8.811, 5.253, 21.943], [3.564, 3.841, 22.422], [8.813, 2.726, 22.136], [1.807, 5.251, 21.94], [5.002, 5.521, 14.962], [2.389, 6.739, 16.505], [7.159, 3.907, 20.292], [8.815, -0.379, 19.756], [3.728, 9.418, 20.284], [3.566, 7.658, 23.952], [3.416, 4.049, 20.244], [5.586, 0.652, 19.964], [6.77, 9.298, 20.258], [7.066, 5.218, 23.9], [8.704, 8.491, 18.606], [7.066, 7.66, 23.957], [1.878, -0.293, 19.797], [7.071, 9.093, 22.43], [8.824, 0.003, 21.945], [3.444, 2.853, 18.228], [8.703, 6.575, 18.774], [7.064, 3.845, 22.426], [8.522, 6.504, 16.794], [10.563, 2.412, 23.954], [3.566, -0.031, 23.894], [8.817, 6.508, 23.528], [3.564, 2.41, 23.952], [0.378, 4.755, 15.841], [10.593, 9.402, 20.396], [1.818, 7.978, 22.13], [10.562, 5.219, 23.896], [3.569, 9.094, 22.427], [5.93, -0.043, 15.905], [4.829, 4.521, 17.822], [8.888, 7.506, 15.696], [9.782, 3.412, 13.528], [10.352, 7.906, 15.804], [8.552, 0.502, 16.469], [9.624, 0.955, 14.302], [7.909, 8.653, 15.601], [3.525, 9.652, 16.202], [9.901, 0.93, 15.917], [4.124, 1.522, 16.766], [1.703, 8.949, 18.287], [1.627, 5.683, 13.04], [9.972, 3.838, 16.75], [1.75, 5.147, 16.561], [10.259, 2.346, 16.291], [7.414, 10.03, 16.005], [6.727, 6.473, 19.47], [9.098, 4.086, 18.017], [10.2, 1.981, 13.247], [3.995, 4.504, 14.529], [4.651, 0.077, 16.717]]}, "run_times": ["melt and quench of 2 cells with the learned potential PET-MAD, 64 runs (166 atoms): 2,256 to 5,092 s each on 4 vCPUs (AMD EPYC, Intel Xeon).", "r²SCAN relaxation, 126 runs (166 atoms): 120 to 810 s each on 16 vCPUs (AMD EPYC, Intel Xeon).", "HSE06 single point, 4 runs (166 atoms): 592 to 668 s each on 16 vCPUs (AMD EPYC, Intel Xeon)."]}